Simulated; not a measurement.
{"series": "Cd through openings in monolayer 1H-MoTe₂", "what_changes": "the opening", "about": "These values are gathered from the members' own records, and the series may have further members that aren't given here. A pair of members is compared in the methods that have both. The methods disagree on it if two put it in opposite orders, each by more than any stated margin, and it's otherwise too close to tell if one is within that margin. Signs are counted likewise. A percentage is null where the mean size is within the margin. Agreement between methods doesn't show that they're right.", "quantities": [{"quantity": "the barrier for one neutral atom to pass through, from where it lands on the upper face (0 where it falls into the opening; a low one can hide a deep trap, as it leaves out the energy to get away), in eV", "methods_and_checks": ["Plane-wave PAW DFT in our DFT code, on a neutral, free-standing sheet. r²SCAN+rVV10 (in TaS₂ and NbS₂, rev-vdW-DF2) relaxed the minima and paths, which the learned potential PET-MAD-S 1.6 proposed, and the other functionals are single points at its structures. The barriers are unchecked, as we found no measured one for a metal's passage through a known opening. Against related measurements, mostly on supported sheets or bulk crystals, r²SCAN+rVV10 missed two of our marks. Taking a top under the free atom's energy plus 0.3 eV as passable, it gave 4 of 5 reported outcomes (3 of them inferred with DFT's help), but not the only one that was blocked, Au at bilayer silica. For K on graphene it gave a binding 46% (0.46 eV) stronger, and a height just over 7% lower, than those on graphite, against marks of 25% and 7%. It met our marks on 6 bond lengths in graphene's holes (1.2% off on average; 4 are EXAFS fits of N-doped carbon powders) and on adatoms' sites and magnetism (5 of 6 right, but not Co's site). The search can miss a lower path or minimum. A second one, with other random starts and twice the effort, moved 5 of 58 random cases' barriers by over 0.1 eV: one down by 0.4 eV (53%), and four up by 8 to 14%. Another learned potential led DFT to a barrier over 0.1 eV lower in 2 of 27 (by 4 to 5%), and to such a deeper minimum in 1 of 28 (by 7% of its binding). Cells about twice as large moved 10 barriers by 0.05 eV on average (1.5% of their mean, but 45% of the smallest), and their binding energies by up to 7%, though the cases that depend most on the k-mesh weren't among them. In 4 cases VASP, on the same structures, differed by up to 0.02 eV in the barrier (at most 8%) and up to 0.13 eV in the binding energy (29% of that one)."], "members": [{"member": "O in place of one Te of the upper face", "r²SCAN+rVV10": 3.12, "HSE06+rVV10": 2.74, "rev-vdW-DF2": 3.33, "RPBE": 3.36}, {"member": "no defect", "note": "In r²SCAN+rVV10 the cell's moment is 0 μB at the upper landing and 2 at the top, so the barrier assumes that the spin changes freely on the way.", "r²SCAN+rVV10": 3.1, "HSE06+rVV10": 3.06, "rev-vdW-DF2": 3.06, "RPBE": 3.01}, {"member": "one Mo vacancy", "note": "A trap lies on the path, out of which the atom has to climb about 1.6 eV in r²SCAN+rVV10, more than the barrier from above. In r²SCAN+rVV10 the cell's moment is 4 μB at the upper landing and 2 at the top, so the barrier assumes that the spin changes freely on the way.", "r²SCAN+rVV10": 0.34, "HSE06+rVV10": 0.37, "rev-vdW-DF2": 0.37, "RPBE": 0.43}, {"member": "one Te vacancy in the upper face", "note": "In r²SCAN+rVV10 the cell's moment is 2 μB at the upper landing and 0 at the top, so the barrier assumes that the spin changes freely on the way.", "r²SCAN+rVV10": 3.37, "HSE06+rVV10": 3.33, "rev-vdW-DF2": 3.2, "RPBE": 3.16}, {"member": "two Te vacancies, one in each face and as close as they can be", "note": "A trap lies on the path, out of which the atom has to climb about 1.0 eV in r²SCAN+rVV10, more than the barrier from above. The finer k-mesh moved r²SCAN+rVV10's barrier from 0.53 to 0.65 eV, so it probably depends on the cell's size too.", "r²SCAN+rVV10": 0.65, "HSE06+rVV10": 0.4, "rev-vdW-DF2": 0.8, "RPBE": 0.85}], "agreement": {"margin": 0.1, "all methods": {"on_each_member's_sign": {"agree": 5, "disagree": 0}, "on_each_pair's_order": {"agree": 7, "disagree": 2, "too_close_to_tell": 1}}, "HSE06+rVV10 against r²SCAN+rVV10": {"on_each_member's_sign": {"agree": 5, "disagree": 0}, "on_each_pair's_order": {"agree": 8, "disagree": 0, "too_close_to_tell": 2}, "mean_difference": -0.136, "mean_absolute_difference_as_percent_of_the_mean_size": 7.0, "mean_absolute_difference_in_changes_between_members_as_percent_of_their_mean_size": 12.1}, "rev-vdW-DF2 against r²SCAN+rVV10": {"on_each_member's_sign": {"agree": 5, "disagree": 0}, "on_each_pair's_order": {"agree": 8, "disagree": 1, "too_close_to_tell": 1}, "mean_difference": 0.036, "mean_absolute_difference_as_percent_of_the_mean_size": 5.7, "mean_absolute_difference_in_changes_between_members_as_percent_of_their_mean_size": 11.1}, "RPBE against r²SCAN+rVV10": {"on_each_member's_sign": {"agree": 5, "disagree": 0}, "on_each_pair's_order": {"agree": 8, "disagree": 1, "too_close_to_tell": 1}, "mean_difference": 0.046, "mean_absolute_difference_as_percent_of_the_mean_size": 7.8, "mean_absolute_difference_in_changes_between_members_as_percent_of_their_mean_size": 14.0}}}, {"quantity": "the atom's binding energy in the deepest minimum that was found at the opening with the sheet's atoms in their places, from the free atom (positive where it binds), in eV", "methods_and_checks": ["Plane-wave PAW DFT in our DFT code, on a neutral, free-standing sheet. r²SCAN+rVV10 (in TaS₂ and NbS₂, rev-vdW-DF2) relaxed the minima and paths, which the learned potential PET-MAD-S 1.6 proposed, and the other functionals are single points at its structures. The barriers are unchecked, as we found no measured one for a metal's passage through a known opening. Against related measurements, mostly on supported sheets or bulk crystals, r²SCAN+rVV10 missed two of our marks. Taking a top under the free atom's energy plus 0.3 eV as passable, it gave 4 of 5 reported outcomes (3 of them inferred with DFT's help), but not the only one that was blocked, Au at bilayer silica. For K on graphene it gave a binding 46% (0.46 eV) stronger, and a height just over 7% lower, than those on graphite, against marks of 25% and 7%. It met our marks on 6 bond lengths in graphene's holes (1.2% off on average; 4 are EXAFS fits of N-doped carbon powders) and on adatoms' sites and magnetism (5 of 6 right, but not Co's site). The search can miss a lower path or minimum. A second one, with other random starts and twice the effort, moved 5 of 58 random cases' barriers by over 0.1 eV: one down by 0.4 eV (53%), and four up by 8 to 14%. Another learned potential led DFT to a barrier over 0.1 eV lower in 2 of 27 (by 4 to 5%), and to such a deeper minimum in 1 of 28 (by 7% of its binding). Cells about twice as large moved 10 barriers by 0.05 eV on average (1.5% of their mean, but 45% of the smallest), and their binding energies by up to 7%, though the cases that depend most on the k-mesh weren't among them. In 4 cases VASP, on the same structures, differed by up to 0.02 eV in the barrier (at most 8%) and up to 0.13 eV in the binding energy (29% of that one)."], "members": [{"member": "O in place of one Te of the upper face", "r²SCAN+rVV10": 0.62, "HSE06+rVV10": 0.61, "rev-vdW-DF2": 0.41, "RPBE": -0.16}, {"member": "no defect", "r²SCAN+rVV10": 0.25, "HSE06+rVV10": 0.28, "rev-vdW-DF2": 0.17, "RPBE": -0.14}, {"member": "one Mo vacancy", "r²SCAN+rVV10": 1.8, "HSE06+rVV10": 2.02, "rev-vdW-DF2": 1.08, "RPBE": 0.47}, {"member": "one Te vacancy in the upper face", "r²SCAN+rVV10": 1.5, "HSE06+rVV10": 1.91, "rev-vdW-DF2": 0.88, "RPBE": 0.23}, {"member": "two Te vacancies, one in each face and as close as they can be", "note": "In its deepest minimum the guest has taken the site of one Mo, which it has pushed 2.1 Å away. That minimum still counts, as that atom keeps at least half of its bonds. The finer k-mesh moved r²SCAN+rVV10's barrier from 0.53 to 0.65 eV, so it probably depends on the cell's size too.", "r²SCAN+rVV10": 0.83, "HSE06+rVV10": 1.56, "rev-vdW-DF2": 0.13, "RPBE": -0.61}], "agreement": {"margin": 0.1, "all methods": {"on_each_member's_sign": {"agree": 2, "disagree": 3}, "on_each_pair's_order": {"agree": 7, "disagree": 2, "too_close_to_tell": 1}}, "HSE06+rVV10 against r²SCAN+rVV10": {"on_each_member's_sign": {"agree": 5, "disagree": 0}, "on_each_pair's_order": {"agree": 10, "disagree": 0}, "mean_difference": 0.276, "mean_absolute_difference_as_percent_of_the_mean_size": 28.0, "mean_absolute_difference_in_changes_between_members_as_percent_of_their_mean_size": 46.7}, "rev-vdW-DF2 against r²SCAN+rVV10": {"on_each_member's_sign": {"agree": 5, "disagree": 0}, "on_each_pair's_order": {"agree": 8, "disagree": 1, "too_close_to_tell": 1}, "mean_difference": -0.466, "mean_absolute_difference_as_percent_of_the_mean_size": 46.6, "mean_absolute_difference_in_changes_between_members_as_percent_of_their_mean_size": 44.5}, "RPBE against r²SCAN+rVV10": {"on_each_member's_sign": {"agree": 2, "disagree": 3}, "on_each_pair's_order": {"agree": 7, "disagree": 2, "too_close_to_tell": 1}, "mean_difference": -1.04, "mean_absolute_difference_as_percent_of_the_mean_size": 104.2, "mean_absolute_difference_in_changes_between_members_as_percent_of_their_mean_size": 66.6}}}]}